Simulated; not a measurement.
{"formula": "La6Pd2In", "space_group": "Immm", "property": "relaxed structure and formation energy", "method": {"name": "r²SCAN", "program": "dft", "known_error": "On alloys and other crystals with few anions or none in our tests, it missed measured formation enthalpies by 0.05 eV per atom and volumes by 1.5% on average. Its competing phases and elements may have used any of our builds. Put on one zero, their energies agreed within 0.13 meV per atom in nine of ten, but about one magnetic run in fifty ended in another state."}, "notes": ["DFT took every step of the relaxation. No distortion of lower symmetry was looked for, except any that an order of spins or orbitals brings, so the crystal may be unstable against one.", "The hull is built from a list of measured and predicted phases of these elements, in the same method. Most of those were relaxed by a learned potential and then loosely by DFT, which in a few left the potential's cell as it was.", "In our tests the cohesive energies of 22 transition metals missed by 0.4 eV per atom on average, and a compound carries its elements' errors in proportion.", "The states at the Fermi level are averaged over about 0.1 eV.", "A label such as La1 counts that element's sites, in the structure's order.", "The formation energy is relative to double hcp La, fcc Pd (ferromagnetic in r²SCAN, unlike the real metal; the moments lower that metal by about 10 meV per Pd atom) and tetragonal In.", "Our list of phases has no other structure of this formula, so none was compared."], "caution": "Some of these results are doubtful; see the notes after them.", "values": {"formation_energy_eV_per_atom": -0.529, "energy_above_hull_meV_per_atom": 28, "cohesive_energy_eV_per_atom": 4.33, "band_gap_eV": 0.0, "states_at_fermi_level_per_eV_per_atom": 0.85, "unenhanced_sommerfeld_coefficient_mJ_per_K2_per_mol_of_atoms": 2.01, "density_g_per_cm3": 6.77, "volume_Å3_per_atom": 31.65, "magnetic_order": "none", "dimensions_of_bonding": 3, "is_polar": false, "nearest_neighbours_Å": {"La–Pd": 2.86, "Pd–In": 3.23, "La–In": 3.31}, "neighbours": {"La1": "2 Pd at 2.86 and 3.57 Å, 2 In at 3.31 and 3.52 Å and 8 La (2 at 3.80, 2 at 3.81 and 4 at 3.86 Å)", "La2": "3 Pd (1 at 2.86 and 2 at 3.33 Å), 1 In at 3.53 Å and 10 La at 3.61 to 4.11 Å", "La3": "3 Pd (2 at 3.12 and 1 at 3.16 Å), 2 In at 3.40 and 4.03 Å and 10 La at 3.70 to 4.11 Å", "Pd1": "8 La (2 at 2.86, 2 at 3.16 and 4 at 3.33 Å) and 1 In at 3.23 Å", "Pd2": "8 La (2 at 2.86, 4 at 3.12 and 2 at 3.57 Å) and 1 Pd at 2.96 Å", "In1": "12 La (4 at 3.52, 4 at 3.53 and 4 at 4.03 Å) [icosahedron]", "In2": "2 Pd at 3.23 Å and 8 La (4 at 3.31 and 4 at 3.40 Å)"}, "lowest_mixture_of_other_formulas": [{"formula": "La3In", "space_group": "P6_3/mmc", "share_of_atoms": 0.444, "formation_energy_eV_per_atom": -0.392, "structure_is_by_analogy": true}, {"formula": "LaPd", "space_group": "Cmcm", "share_of_atoms": 0.278, "formation_energy_eV_per_atom": -0.844, "structure_is_from": "the Materials Project"}, {"formula": "La7Pd3", "space_group": "P6_3mc", "share_of_atoms": 0.278, "formation_energy_eV_per_atom": -0.534, "structure_is_from": "the Materials Project"}], "energy_above_that_mixture_meV_per_atom": 28}, "structure": {"cell": {"a": 9.762, "b": 10.67, "c": 10.94}, "sites": [["La", "8l", 0, 0.3083, 0.238], ["La", "8m", 0.1892, 0, 0.1652], ["La", "8n", 0.2916, 0.3264, 0], ["Pd", "4g", 0, 0.1975, 0], ["Pd", "4i", 0, 0, 0.3649], ["In", "2b", 0, 0.5, 0.5], ["In", "2d", 0.5, 0, 0.5]], "relaxed_in": "r²SCAN", "before_relaxation": {"source": "a calculated one from the Alexandria database", "space_group": "Immm", "cell": {"a": 9.796, "b": 10.533, "c": 10.964}, "sites": [["La", "8l", 0, 0.308, 0.2409], ["La", "8m", 0.1914, 0, 0.167], ["La", "8n", 0.2899, 0.3234, 0], ["Pd", "4g", 0, 0.1871, 0], ["Pd", "4i", 0, 0, 0.3673], ["In", "2b", 0, 0.5, 0.5], ["In", "2d", 0.5, 0, 0.5]]}}, "notes_on_the_results": {"notes": ["Started from a learned potential's guess instead, DFT relaxes the crystal into another form, which isn't clearly lower.", "The La₃In in the mixture lies 6 meV per atom below a measured form, which is in space group Pm-3m (COD 1538828).", "No lower state came from starting with parallel or opposed spins."]}, "run_times": {"relaxation_and_ground_state": ["The learned potential PET-MAD, first guess at the structure, which DFT may not use (18 atoms): 11 s on 4 vCPUs (Intel Xeon).", "r²SCAN single point, 4 runs (18 atoms): from 29 s (72 k-points, light settings) to 3.0 min (16 k-points, spin-polarised) on 4 vCPUs (Intel Xeon), summing to 6.1 min.", "r²SCAN single point, 36 runs: from 24 s to 97 s (both of those: 18 atoms, 72 k-points, spin-polarised, light settings) on 16 vCPUs, summing to 29 min.", "r²SCAN relaxation, 3 runs (18 atoms, 5 steps): from 18 s (3×3×3 k-mesh) to 38 s (72 k-points) on 16 vCPUs (Intel Xeon), summing to 90 s.", "r²SCAN single point with band energies (18 atoms, 96 k-points, bands at 76 k-points): 71 s on 16 vCPUs (Intel Xeon).", "Together these used 9.0 vCPU-hours."]}}